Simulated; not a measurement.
{"step": "NH2* → NH* + H*", "covered_by": "NH*, 8 in the cell, or 7.8 a nm²", "face": "Ir(111)", "about": "Part of a network of reactions for the thermal atomic layer deposition of Ir on itself. The slab was cut from the crystal at rev-vdW-DF2's lattice (a = 3.859 Å), and is 11.1 Å thick, with its lowest 67% of atoms held. In rev-vdW-DF2's tests of this slab with Cl, CO and an adatom, a finer k-mesh than the energies' moved an energy of adsorption by up to 0.02 eV (1.0%), a wider cell (where the site was the same) by 0.05 eV (2.3%), and more held layers by 0.06 eV (2.9%), where the percentages are of those energies' mean size.", "method": "Plane-wave PAW DFT in our DFT code. rev-vdW-DF2 made the structures and vibrations, from starts that learned potentials proposed, and r²SCAN+rVV10, optB88-vdW and RPBE are single points on those structures. optB88-vdW is close kin to rev-vdW-DF2, so their agreement shows little. RPBE has no dispersion, so it binds large fragments too weakly, to the slab and to each other. A star marks what is adsorbed. Energies are electronic, with no zero-point energy unless they say so. PET-MAD ran with D3 dispersion. The slab is Ir96, with its lowest 64 atoms held, in a cell of 1.03 nm² by 27.5 Å, with a dipole correction. Its k-mesh is 2×2 shifted for structures and 3×3 shifted for energies, which are extrapolated from a Gaussian smearing of 0.2 eV. Each energy had a search for lower electronic states. rev-vdW-DF2's also tested for a magnet, and the other methods have spin only where it found one. In a bond or a structure the slab's atoms are marked (s) and the layer's (l), and z is from the slab's highest atom under the layer alone. Atoms count as bonded within 1.22 times the sum of their covalent radii plus 0.1 Å, and hollows of different stacking aren't told apart. Wavenumbers are with the slab held still, so by the reduced mass the stretch of a bond to one of its atoms is too low, by up to about half where that atom is much the lighter. The layer is held still too, so the stretch of a heavy atom's bond to one of its light atoms can be several times too low. The layer's copies are spectators, and whatever the equation names is added to them. Every structure has that same count, which stay whole on the slab but are arranged anew, and its energy is taken against the layer alone, as its own search arranged it, which needn't be the lowest way. What is added can squeeze the spectators into the rest of a small cell, which can cost more than on a wide face at this coverage. Only a metal atom that is added, bare or in a complex, may bond to spectators, and not if one of its ligands is their like. Any other bond to one counts as another species, and so as another step. Whether such a layer would form, or last at a process's temperature, isn't tested here. Each reactant and product is at its lowest found, in a cell of its own with the whole layer.", "the_layer_alone_in_rev-vdW-DF2": {"copies_by_their_bonds": {"N to 3 Ir": 8}}, "search": "The learned potential PET-MAD began 18 scans and 40 guesses with the bonds half made, tried tops in 64 further arrangements of the spectators, and refined the lowest. Another search began from a low pose of NH2* that DFT had relaxed, and DFT also tried pulling that apart. DFT tried only the lowest few paths, and a lower one may exist. Moves between sites, of the spectators too, are taken to be faster than the step.", "known_errors": ["Against 15 barriers of small molecules on Ru, Rh, Ir and NiAl, derived from measurements (three are those of functionals that match molecular beams, one of them RPBE), the mean absolute error was 0.41 eV (46% of the mean size) in rev-vdW-DF2, 0.50 (55%) in r²SCAN+rVV10, 0.35 (39%) in optB88-vdW and 0.16 (18%) in RPBE. On average rev-vdW-DF2 put the 7 from the gas 0.56 eV (77%) too low, the 5 splittings on the surface 0.29 eV (31%) too low and the 3 recombinations 0.28 eV (22%) too high. In rev-vdW-DF2, 29 differences between them of over 0.2 eV (0.87 on average) were 58% off, and 86% had the right sign. So rev-vdW-DF2 missed our pass mark (0.2 eV and 25%, with differences under 50% off and 85% right in sign). RPBE met it. Trends between faces are barely tested. No measured case had a halogen, a precursor or a large ligand, or was on Mo or a silicide.", "That check is of clean faces. Among spectators only two values were checked, water's binding among O on Ru and CO's barrier to burning among O on Rh (with 0.44 of a layer, against the measured 0.5), and the mean absolute error was 0.18 eV (20% of the mean size) in rev-vdW-DF2, 0.33 (37%) in r²SCAN+rVV10, 0.18 (21%) in optB88-vdW and 0.27 (30%) in RPBE. These are too few for a pass.", "A lower arrangement may exist. A fragment that is no step's reactant has seldom had such a start.", "Of 161 random states and tops on covered faces, a search twice as long from another seed found one lower by over 0.1 eV for 29 (18%), by 1.12 eV at most, and only a higher one for 25. It found one for 1 of the 2 that had none.", "In 14 random cases with no spin in the narrower cells, VASP's r²SCAN+rVV10 gave the saddles' heights over their two ends within 0.008 eV of this program's on average (1.0% of their mean size), and 0.04 eV at worst."], "outcome": "The top is a saddle that was converged on DFT's forces, with a negative curvature along its mode. DFT relaxations from its two sides gave the structures before and after it. Those could stop at 0.05 eV/Å, so either may be a shelf and no true minimum.", "top_above_the_reactants_eV": {"covered": {"rev-vdW-DF2": 1.62, "r²SCAN+rVV10": 1.67, "optB88-vdW": 1.73, "RPBE": 1.81, "range": "0.19 eV, 11% of their mean size (0.11 eV without RPBE)"}, "clean": {"rev-vdW-DF2": 1.04, "r²SCAN+rVV10": 1.05, "optB88-vdW": 1.1, "RPBE": 1.13}}, "top_above_the_products_eV": {"covered": {"rev-vdW-DF2": 1.24, "r²SCAN+rVV10": 1.51, "optB88-vdW": 1.24, "RPBE": 1.07, "range": "0.44 eV, 35% of their mean size (0.27 eV without RPBE)"}, "clean": {"rev-vdW-DF2": 1.26, "r²SCAN+rVV10": 1.3, "optB88-vdW": 1.29, "RPBE": 1.28}}, "reaction_energy_eV": {"covered": {"rev-vdW-DF2": 0.38, "r²SCAN+rVV10": 0.16, "optB88-vdW": 0.49, "RPBE": 0.74, "range": "0.58 eV, 131% of their mean size (0.33 eV without RPBE)", "signs": "agree"}, "clean": {"rev-vdW-DF2": -0.21, "r²SCAN+rVV10": -0.25, "optB88-vdW": -0.19, "RPBE": -0.15}}, "rise_of_the_top_from_the_clean_face_eV": {"rev-vdW-DF2": 1.27, "r²SCAN+rVV10": 1.33, "optB88-vdW": 1.26, "RPBE": 1.37, "range": "0.11 eV, 8% of their mean size (0.07 eV without RPBE)", "signs": "agree"}, "rates": {"about": "By transition-state theory, at kT/h over the highest in free energy of the top and the two sides, with no tunnelling, diffusion or count of equivalent paths. Where two fragments meet, a constant is per site, and is to be multiplied by both coverages. The adsorbate's atoms vibrate harmonically on a rigid slab, with imaginary modes and those under 50 cm⁻¹ raised to that, which understates the entropy of what is loosely bound. They leave out the layer's own vibrations and the entropy of its arrangements.", "°C": [200, 300, 400], "forward": {"rev-vdW-DF2_zero_point_change_to_the_top_eV": -0.16, "rev-vdW-DF2_prefactor_over_the_top_at_300_°C_per_s": "2.0e+12", "log10_rate_constant_per_s": {"rev-vdW-DF2": [-3.3, -0.6, 1.3], "r²SCAN+rVV10": [-3.9, -1.0, 0.9], "optB88-vdW": [-4.5, -1.5, 0.5], "RPBE": [-5.3, -2.2, 0.0], "range": [2.0, 1.6, 1.3], "range_without_RPBE": [1.2, 0.9, 0.8]}}, "backward": {"rev-vdW-DF2_zero_point_change_to_the_top_eV": -0.08, "rev-vdW-DF2_prefactor_over_the_top_at_300_°C_per_s": "1.0e+13", "log10_rate_constant_per_s": {"rev-vdW-DF2": [0.6, 2.8, 4.4], "r²SCAN+rVV10": [-2.3, 0.5, 2.4], "optB88-vdW": [0.6, 2.8, 4.4], "RPBE": [2.4, 4.3, 5.7], "range": [4.7, 3.8, 3.3], "range_without_RPBE": [2.9, 2.3, 2.0]}}}, "in_rev-vdW-DF2": {"apart": {"NH2*": "N to 1 Ir", "H*": "H to 1 Ir", "NH*": "N to 3 Ir"}, "along_the_path": {"before": {"eV_against_the_top_on_the_structures_mesh": -1.16, "parting_N1–H2_Å": 1.03, "bonded": "N to 2 Ir"}, "top": {"eV_against_the_top_on_the_structures_mesh": 0.0, "parting_N1–H2_Å": 1.5, "bonded": "N to 2 Ir; H to 1 Ir"}, "after": {"eV_against_the_top_on_the_structures_mesh": -0.07, "parting_N1–H2_Å": 1.9, "bonded": "N to 2 Ir; H to 1 Ir"}}, "at_the_top": {"bonds_to_the_slab_Å": {"N1–Ir(s)": [2.06, 2.06], "H2–Ir(s)": [1.71]}, "own_bonds_Å": {"N1–H3": 1.04}, "bader_charge_e": -0.43, "bader_charges_e": {"N1": -0.91, "H2": 0.17, "H3": 0.31}, "work_function_eV": {"the_layer_alone": 2.9, "with_it": 2.88}, "wavenumbers_cm-1": "805i 411 417 549 715 805 845 1336 3187", "to_the_nearest_spectators_Å": ["H2–N(l) 2.41", "N1–N(l) 2.87", "H3–N(l) 2.88"], "structure_Å": "N1 0.00 0.00 1.55; H2 0.01 1.49 1.39; H3 0.00 -0.84 2.17; Ir(s) 1.32 -0.04 -0.03; Ir(s) -1.32 -0.04 -0.03; Ir(s) 0.01 2.35 -0.09; N(l) 0.07 3.89 1.17; N(l) 2.72 0.85 1.15; N(l) 1.36 -3.16 1.15"}}, "doubts": ["Some of these results are doubtful; see the notes after them."], "notes_on_the_results": {"doubts": ["In rev-vdW-DF2 the minimum just after the top is shallow, and lies about 1.17 eV above the products' own states. The way on from there wasn't followed, so the barrier may be too low."]}, "run_times": ["a search for a fragment's layers with the learned potential PET-MAD (136 atoms): 1,955 s on 16 vCPUs (AMD EPYC).", "anneals by molecular dynamics, and relaxations with a learned potential, and not DFT (112 atoms): 103 s on one shared H100.", "relaxations with a learned potential, and not DFT (112 atoms): 1 s on one shared H100.", "rev-vdW-DF2 relaxation of a slab in our DFT code, 5 runs (112 atoms): 80 to 137 s each on 16 vCPUs (AMD EPYC).", "rev-vdW-DF2 single point on a slab in our DFT code, with a search for lower electronic states, 3 runs (112 to 115 atoms): 135 to 502 s each on 16 vCPUs (AMD EPYC, Intel Xeon).", "a search for a fragment's poses with the learned potential PET-MAD (99 atoms): 102 s on 16 vCPUs (AMD EPYC).", "a search for a step's saddles with the learned potential PET-MAD, 3 runs (99 to 115 atoms): 829 to 2,370 s each on 16 vCPUs (AMD EPYC).", "a search for a fragment's poses among spectators with the learned potential PET-MAD (115 atoms): 266 s on 16 vCPUs (AMD EPYC).", "rev-vdW-DF2 search for a saddle and its ends in our DFT code, with the learned potential PET-MAD choosing the steps, 3 runs (115 atoms): 1,055 to 1,764 s each on 16 vCPUs (AMD EPYC, Intel Xeon).", "r²SCAN+rVV10 single point on a slab in our DFT code, with a search for lower electronic states, 2 runs (112 to 115 atoms): 229 to 847 s each on 16 vCPUs (AMD EPYC, Intel Xeon).", "optB88-vdW single point on a slab in our DFT code, with a search for lower electronic states, 2 runs (112 to 115 atoms): 57 to 84 s each on 16 vCPUs (AMD EPYC).", "RPBE single point on a slab in our DFT code, with a search for lower electronic states, 2 runs (112 to 115 atoms): 57 to 69 s each on 16 vCPUs (AMD EPYC).", "rev-vdW-DF2 force constants of an adsorbate by finite differences in our DFT code (115 atoms): 546 s on 16 vCPUs (Intel Xeon)."]}